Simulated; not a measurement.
{"formula": "NaBiO3", "space_group": "R-3", "property": "lattice thermal conductivity", "of": {"temperature_K": 600}, "method": {"name": "the phonons' Boltzmann equation with three-phonon, four-phonon and isotope scattering, and wave-like tunnelling between branches, on forces from r²SCAN", "program": "The DFT code, phono3py 4.13 and FourPhonon 1.3, with our own scripts for the force constants", "known_error": "In our test of r²SCAN near 300 K on 7 crystals with such strongly damped phonons, it was typically a factor of 1.4 from the measured value, and mostly too low."}, "notes": ["The conductivity is a mean over directions, for the perfect lattice as it is at 0 K, whether or not that survives to this temperature.", "The force constants were fitted to the forces in 142 randomly displaced supercells, with Born charges found by perturbation theory with r²SCAN.", "The strongest bonds set the cubic forces' share, which says little of a loosely held atom.", "The carriers' medians are weighted by the heat that each mode carries, and that of the free path needn't be the product of the other two. These medians follow whichever modes still carry the heat, so more scattering can raise them.", "The carriers' speed along a direction is only its part that way, and the figures that name no direction are of the mean.", "Branches are counted from the lowest at each wavevector.", "The phonons' mesh has 1,089 wavevectors, and a listed mode's share of the heat is that of all its equivalent wavevectors together. The modes nearest Γ also stand for the longer waves that the mesh misses, so their shares, and those of the lowest frequencies, depend on the mesh.", "Tunnelling between branches is in the conductivity, and is left out of the shares of the heat and of the medians.", "Wavevectors q are in the reciprocal axes of the conventional cell.", "The vibrations are calculated without spin–orbit coupling, which can shift them with such heavy atoms.", "The remaining notes are on the crystal's structure and ground state.", "The gap in r²SCAN is typically 20 to 30% too narrow, by our tests."], "caution": "Some of these results are doubtful; see the notes after them.", "structure": {"cell": {"a": 5.586, "c": 15.893}, "sites": [["Na", "6c", 0, 0, 0.1388], ["Bi", "6c", 0, 0, 0.3433], ["O", "18f", 0.0169, 0.3869, 0.9254]], "relaxed_in": "r²SCAN", "starting_structure": "a measured one from the Crystallography Open Database"}, "values": {"conductivity_W_per_m_K": 2.5, "conductivity_by_axis_W_per_m_K": {"a": 3.1, "b": 3.1, "c": 1.2}, "isotopically_pure_conductivity_W_per_m_K": 2.5, "conductivity_in_100_nm_grains_W_per_m_K": 2.0, "conductivity_by_axis_within_one_100_nm_grain_W_per_m_K": {"a": 2.5, "b": 2.5, "c": 1.0}, "frequency_below_which_heat_is_carried_in_100_nm_grains_cm-1": {"50%": 58, "90%": 179}, "percent_of_heat_by_the_lowest_three_branches_in_100_nm_grains": 70, "lattice_thermal_diffusivity_mm2_per_s": 0.91, "isochoric_heat_capacity_MJ_per_m3_K": 2.73, "heat_carriers": {"median_free_path_nm": 14, "median_speed_km_per_s": 2.4, "median_lifetime_ps": 6.2, "percent_of_heat_capacity_that_carries_half_the_heat": 0.96}, "heat_carriers_along_the_best_direction": {"median_speed_km_per_s": 1.9, "median_lifetime_ps": 5.2, "percent_of_heat_capacity_that_carries_half_the_heat": 0.62}, "heat_carriers_along_the_worst_direction": {"median_speed_km_per_s": 1.5, "median_lifetime_ps": 8.8, "percent_of_heat_capacity_that_carries_half_the_heat": 0.25}, "frequency_below_which_heat_is_carried_cm-1": {"50%": 52, "90%": 164}, "percent_of_heat_by_frequency_cm-1": {"0 to 25": 14, "25 to 50": 34, "50 to 75": 21, "75 to 100": 12, "100 to 125": 6, "125 to 150": 2, "150 to 175": 3, "175 to 200": 3, "200 to 225": 0, "over 225": 5}, "percent_of_heat_by_branch": {"1": 17, "2": 27, "3": 32, "4": 10, "5": 1, "6": 1, "7 to 30": 11}, "modes_that_carry_the_most_heat": [{"branch": 3, "at": "q = (1/11, 0, 0)", "equivalent_wavevectors": 6, "frequency_cm-1": 31, "speed_km_per_s": 4.9, "lifetime_ps": 33, "percent_of_heat": 9.9}, {"branch": 2, "at": "q = (1/11, 0, 0)", "equivalent_wavevectors": 6, "frequency_cm-1": 16, "speed_km_per_s": 2.5, "lifetime_ps": 54, "percent_of_heat": 4.2}, {"branch": 3, "at": "q = (1/11, 1/11, 0)", "equivalent_wavevectors": 6, "frequency_cm-1": 53, "speed_km_per_s": 4.6, "lifetime_ps": 11, "percent_of_heat": 2.2}, {"branch": 2, "at": "q = (1/11, 0, 1/3)", "equivalent_wavevectors": 6, "frequency_cm-1": 23, "speed_km_per_s": 2.5, "lifetime_ps": 29, "percent_of_heat": 2.1}, {"branch": 2, "at": "q = (0, 1/11, 1/3)", "equivalent_wavevectors": 6, "frequency_cm-1": 23, "speed_km_per_s": 2.4, "lifetime_ps": 29, "percent_of_heat": 2.1}, {"branch": 3, "at": "q = (1/11, 0, 1/3)", "equivalent_wavevectors": 6, "frequency_cm-1": 36, "speed_km_per_s": 4.2, "lifetime_ps": 8.9, "percent_of_heat": 1.9}, {"branch": 2, "at": "q = (1/11, 1/11, 0)", "equivalent_wavevectors": 6, "frequency_cm-1": 27, "speed_km_per_s": 2.4, "lifetime_ps": 31, "percent_of_heat": 1.7}, {"branch": 3, "at": "q = (0, 1/11, 1/3)", "equivalent_wavevectors": 6, "frequency_cm-1": 35, "speed_km_per_s": 4.1, "lifetime_ps": 8.5, "percent_of_heat": 1.7}], "heat_capacity_weighted_anharmonic_linewidth_percent_of_frequency": 5.0, "cubic_forces_at_classical_thermal_displacements_percent_of_harmonic": 22, "four_phonon_percent_of_heat_carrying_phonons_scattering": 15, "tunnelling_percent_of_conductivity": 13}, "ground_state": {"method": "r²SCAN", "program": "dft", "energy_above_hull_meV_per_atom": 0, "magnetic_order": "none"}, "notes_on_the_results": {"notes": ["The conductivity would be 17% higher without four-phonon scattering, and 1% lower in the relaxation-time approximation.", "Our own correction for the longest sound waves, which phono3py's mesh samples poorly, gives 10% of the conductivity.", "The grains' walls are taken to scatter every phonon. The conductivity in grains includes 0.31 W/(m K) of tunnelling, which was calculated again with the walls' scattering added to the modes' widths. The values by axis within one grain include tunnelling.", "Tunnelling isn't calculated again for the mean values without four-phonon scattering and with one isotope of each element, but is held at 0.31 W/(m K).", "By the fitted force constants, the lowest optical mode at Γ is 100 cm⁻¹, moving the atoms mostly along c, with 94% of its kinetic energy on Bi; and the lowest mode of the waves that double the cell, at q = (0, 0, 3/2), is 39 cm⁻¹, moving the atoms mostly perpendicular to c, with 82% of its kinetic energy on Bi and 15% on O. Under 40 cm⁻¹ the fit can be off by tens of cm⁻¹, and can hide a weak instability. A mode can be low because its atoms are heavy, so these shares needn't show which atom is held most loosely.", "At 600 K its phonons are strongly damped. Heat then also shifts their frequencies, which is left out, and can change the value by a third or more.", "A separate calculation of its harmonic spectrum, by frozen waves, found no imaginary mode at its own wavevectors."]}, "run_times": {"this_property": ["Drawing of randomly displaced supercells: 2 s on 4 vCPUs (AMD EPYC).", "r²SCAN single point, 13 runs: from 7 s (30 atoms, 36 k-points) to 24 s (50 atoms, 2×2×2 k-mesh) on 16 vCPUs, summing to 2.3 min.", "r²SCAN single point, 133 runs: from 8 s (30 atoms, 12 k-points) to 69 s (50 atoms, 9 k-points) on 4 vCPUs, summing to 46 min.", "r²SCAN DFPT permittivity and Born charges with their ground state (10 atoms, 100 k-points, further k-points of its own for the field's response): 8 s on 16 vCPUs (AMD EPYC).", "phono3py and FourPhonon, phonon Boltzmann transport with three-phonon scattering and randomly sampled four-phonon processes, after a fit of force constants to given forces (10 atoms, 1,089 three-phonon q-points): 5.6 min on 16 vCPUs (Intel Xeon).", "Together these used 5.2 vCPU-hours."]}}